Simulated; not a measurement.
{"formula": "BaCuSF", "space_group": "P4/nmm", "property": "the gap and the moments in a hybrid functional", "method": {"name": "a hybrid functional, starting from the crystal as relaxed in r²SCAN", "program": "dft", "settings": {"hybrid": "PBE0"}, "run_in": "PBE0", "as_run": ["The DFT code calculated the crystal as relaxed in r²SCAN, with no atom moved, in PBE0, which has 25% exact exchange at every range, with the rest of exchange and correlation from PBE."], "in_general": "Bands and any moments are made self-consistent in the hybrid from the ground state's magnetic order, with atoms held and without spin–orbit coupling. The less a crystal screens, the more exact exchange it needs. In our tests against 125 nonmagnetic solids' measured gaps, HSE06 was mostly nearer where PBE0 gave under 5 eV, which averaged 0.5 too wide. PBE0 was nearer above. Beyond 6.5 eV both fell short. The DFT code gives the levels and the moments, and our own scripts find the band edges among them."}, "notes": ["The DFT code calculated the crystal as relaxed in r²SCAN, with no atom moved, in PBE0, which has 25% exact exchange at every range, with the rest of exchange and correlation from PBE."], "values": {"band_gap_by_PBE0_in_eV": 3.47}, "structure": {"origin_choice": 2, "cell": {"a": 4.092, "c": 9.071}, "sites": [["Ba", "2c", 0.25, 0.25, 0.3209], ["Cu", "2a", 0.75, 0.25, 0], ["S", "2c", 0.25, 0.25, 0.8568], ["F", "2b", 0.75, 0.25, 0.5]], "relaxed_in": "r²SCAN", "starting_structure": "a calculated one from the Materials Project"}, "notes_on_the_results": {"notes": ["Band gap (PBE0): 3.47 eV, direct, at Γ. r²SCAN's own gap is 1.86 eV, and direct."]}, "run_times": {"this_calculation": ["PBE0 single point (8 atoms, 64 k-points): 12 s on 16 vCPUs (Intel Xeon)."]}}